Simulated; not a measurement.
{"formula": "TaCoGa5", "space_group": "P4/mmm", "property": "optical response and colour of a metal", "method": {"name": "r²SCAN", "program": "dft", "known_error": "In our tests on 21 metals, its reflectance near 633 nm missed the measured one by 4 percentage points in the median, but by 19 to 28 in copper, TiN and AuAl₂, and in an earlier test by 38 in VN."}, "notes": ["The spectrum is that of independent particles, without local fields or spin–orbit coupling. The free electrons' damping isn't calculated, but taken as 0.1 eV. The transitions between bands are smeared by 0.1 eV, and their lifetimes, which would smooth peaks and dips, are left out.", "A reflectance is a flat surface's at normal incidence, and the colour is that of its mirror reflection in daylight. They and ε are means over polarisations. The film is free-standing and has that mean ε, and the sunlight is AM1.5G. The sphere is far smaller than the wavelength, and a value for a range is a mean over photon energy. The dip is the lowest clear local minimum from 390 to 750 nm, and its place is only rough.", "The lowest plasmon is taken as the first energy at which ε₁ rises through zero with an ε₂ under 2, or under 5 if that zero is sharp. The strongest peak of energy loss can lie far higher. Over 8 eV ε₁ often grazes zero, so the plasmon can be many eV wide, and another zero could have counted. Its energy hasn't been tested against measurement.", "The remaining notes are on the crystal's structure and ground state.", "r²SCAN puts the magnetic metals Cr, Fe and Co too low in energy beside many of their compounds, so one that has been made can seem unstable, most of all where that element is among its competing phases."], "structure": {"cell": {"a": 4.075, "c": 6.377}, "sites": [["Ta", "1a", 0, 0, 0], ["Co", "1b", 0, 0, 0.5], ["Ga", "1c", 0.5, 0.5, 0], ["Ga", "4i", 0, 0.5, 0.2985]], "relaxed_in": "r²SCAN", "starting_structure": "a calculated one from the Alexandria database"}, "values": {"unscreened_plasma_energy_of_free_electrons_eV": 4.85, "least_unscreened_plasma_energy_over_polarisations_eV": 3.18, "polarisation_of_plasmon_and_onset": "across c", "lowest_plasmon_eV": 15.66, "interband_onset_eV": null, "reflectance_percent": {"450 nm": 50, "550 nm": 49, "633 nm": 51, "650 nm": 52}, "permittivity_at_633_nm": {"ε1": 3.5, "ε2": 21}, "dip_in_reflectance": {"wavelength_nm": 400, "reflectance_percent": 44}, "interband_ε2": {"0.5 eV": 67, "0.75 eV": 40, "1 eV": 23, "1.25 eV": 23, "1.5 eV": 19, "2 eV": 21, "3 eV": 14, "5 eV": 14}, "colour_CIELAB": {"L*": 76, "a*": 0, "b*": 0, "C*": 0}, "sunlight_absorbed_by_an_opaque_piece_percent": 41, "daylight_through_a_10_nm_film_percent": 23, "width_of_hyperbolic_range_eV": 0.0, "absorption_of_a_small_sphere_in_water_um2_per_um3": {"400 to 700 nm": 14, "700 to 1350 nm": 5.6}, "mean_interband_ε2_from_800_to_2500_nm": 31}, "ground_state": {"method": "r²SCAN", "program": "dft", "energy_above_hull_meV_per_atom": 87, "magnetic_order": "none"}, "notes_on_the_results": {"notes": ["The free electrons' plasma energy is 4.85 eV (5.5 across c and 3.2 along c). The plasmon is given for light polarised across c, where the crystal conducts best. That polarisation's ε₁ first rises through zero at 1.97 eV, but with an ε₂ of 13 that is too damped to count as a plasmon. The lowest zero that is sharp, or has little loss, is the plasmon at 15.66 eV.", "Up to 8 eV, the mean ε₂ of the transitions between bands has a local peak of 17 at 4.0 eV. For light polarised across c, the ε₂ of the transitions between bands is already over 1 at 0.3 eV, the lowest energy that is looked at, so no onset is given. A clear window, in which it stays under 1 just above the plasmon, is looked for only where the plasmon lies under 5 eV.", "At 633 nm, by axis, ε is −0.22 + 13i across c and 11 + 37i along c. Depending on the polarisation, it reflects 46% across c and 60% along c, a contrast of 13 points by the unrounded values.", "The absorption of a small sphere of it in water has no strong, clear peak between 0.5 and 5 eV, but rises to 38 μm² per μm³ by 5 eV. The sphere's plasmon needs ε₁ near −3.5 and a small ε₂.", "From 0.81 eV to 1.96 eV, ε₁ is negative for one polarisation and positive for another, and that is the widest of several such stretches. But to count as hyperbolic it has to be larger in size than ε₂ in both, and no such range is 0.05 eV wide. Within that stretch it comes nearest at 1.12 eV, where ε is −21 + 24i across c and 16 + 26i along c."]}, "run_times": {"this_property": ["r²SCAN single point with independent-particle optics (7 atoms, 576 k-points, 91 bands, k·p interpolation between the k-points): 39 s on 4 vCPUs (AMD EPYC)."]}}